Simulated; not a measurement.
{"formula": "SrAl", "space_group": "Cmcm", "property": "plasma frequency and Fermi velocity", "method": {"name": "r²SCAN", "program": "The DFT code and BoltzTraP2 26.3.1", "known_error": "In our tests on 28 metals, its plasma frequencies missed the measured ones by 13% in the median and were mostly too high, most of all in the magnets Fe and FeSn, at 1.7 and 2.6 times the measured."}, "notes": ["BoltzTraP2 interpolated the bands from 268 irreducible k-points. The sums over the Fermi surface are at 300 K, without spin–orbit coupling. The plasma frequency is Drude's, unscreened. All electrons are taken to have one mean free path λ, which isn't calculated. Correlations that make electrons heavier are left out."], "values": {"plasma_frequency_eV": 2.99, "rms_fermi_velocity_1e5_m_per_s": 3.97, "resistivity_times_mean_free_path_1e-16_ohm_m2": 23.4, "lowest_plasma_frequency_eV": 2.34, "highest_plasma_frequency_eV": 3.6, "resistivity_times_mean_free_path_along_best_axis_1e-16_ohm_m2": 16.2, "resistivity_times_mean_free_path_along_worst_axis_1e-16_ohm_m2": 35.6}, "structure": {"cell": {"a": 4.937, "b": 12.071, "c": 4.553}, "sites": [["Sr", "4c", 0, 0.142, 0.25], ["Al", "4c", 0, 0.4436, 0.25]], "relaxed_in": "r²SCAN", "starting_structure": "a calculated one from the Alexandria database"}, "ground_state": {"method": "r²SCAN", "program": "dft", "energy_above_hull_meV_per_atom": 43, "magnetic_order": "none"}, "notes_on_the_results": {"notes": ["The plasma frequency is 3.60 eV along c, 2.89 along a and 2.34 along b, with a root mean square of 2.99. On their own k-mesh, these sums have 0.74 states per eV and atom at the Fermi level.", "The resistivity times λ is 16.2 × 10⁻¹⁶ Ω m² along c, 26.1 along a and 35.6 along b, with a harmonic mean of 23.4.", "The remaining notes are on the crystal's structure and ground state.", "Another structure of this formula, one built by analogy with a form of EuAl, in space group Pmmn, lies 28 meV per atom below the crystal."]}, "run_times": {"this_property": ["r²SCAN single point with band energies, 3 runs (4 atoms, 336 k-points): from 8 s (bands at 106 k-points) to 16 s (bands at 320 k-points) on 4 vCPUs (Intel Xeon), summing to 34 s.", "BoltzTraP2, band interpolation and Boltzmann transport, 2 runs (4 atoms): 2 s (4 bands, 106 irreducible k-points) and 3 s (5 bands, 268 irreducible k-points) on 4 vCPUs (AMD EPYC).", "Together these used 2.6 vCPU-minutes."]}}